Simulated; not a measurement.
{"formula": "CoV5(PO4)6", "space_group": "P1", "property": "orbital make-up of the electronic states", "method": {"name": "r²SCAN+U (U = 2.3 eV on Co and 1 eV on V), with Löwdin's projections of the states", "program": "our DFT code", "known_error": "In our tests on eleven compounds of Cr to Ni, VASP's U, which acts on other orbitals than our DFT code's, gave the d states 1 to 9 points more of the valence edge, in one made the lowest empty state another band's, and moved the d states' centre up by up to 0.4 eV and the anion's p down by up to 0.6 in the five where those were compared, while another choice of orbitals often changes a share by 10 to 60% of itself."}, "notes": ["Our DFT code projects the states on free atoms' orbitals, made orthogonal by Löwdin's method, and our own script averages over energy, so counts and shares are approximate.", "A shell's centre is the mean energy of the middle 80% of its filled states, over all its element's atoms, and its marks are the means around their 10% and 90% points. Its count includes its share of the bonds, so a formally empty shell has one too.", "What a shell has below the lowest energy that is counted, as in the 2s bands of N, O and F, is left out, so its count can be short.", "Energies are from the valence-band top, and states are counted down to −12 eV. A shell may have gaps between its marks, so its centre is a mean and needn't be a level. Weight in a distant band can pull a mark far out, and the centre too.", "The U lowers the filled states of the shell that it acts on and raises the empty ones, so these figures depend on its size.", "The shares of the highest filled and the lowest empty state are means over any states that are degenerate with them. Those within 0.3 eV can differ, since a flatter band nearby can outweigh that state.", "The rest of the states lies in shells that aren't named, such as most elements' outer s, or in no orbital, as between the atoms. Most metals' empty p shells aren't projected on, so their neighbours' counts and shares take in part of that weight.", "The remaining notes are on the crystal's structure and ground state.", "In our tests on oxides, the gap in r²SCAN with a U missed measured ones by 0.5 eV on average, and was about as often too wide as too narrow.", "r²SCAN+U can choose the wrong magnetic order, or give one to a crystal that really has none.", "With a U, an order of the d orbitals can distort a crystal far more than it really does."], "caution": "The crystal's structure or ground state is in some doubt; see the notes after the results.", "structure": {"cell": {"a": 8.336, "b": 8.357, "c": 8.422, "alpha": 61.25, "beta": 61.32, "gamma": 61.62}, "sites": [["Co", "1a", 0, 0, 0], ["V", "1a", 0.1456, 0.1394, 0.1413], ["V", "1a", 0.2898, 0.2799, 0.2832], ["V", "1a", 0.5006, 0.4972, 0.4974], ["V", "1a", 0.6451, 0.638, 0.6404], ["V", "1a", 0.7911, 0.7834, 0.7855], ["P", "1a", 0.1003, 0.3925, 0.6862], ["P", "1a", 0.1924, 0.8915, 0.5978], ["P", "1a", 0.3975, 0.6855, 0.0994], ["P", "1a", 0.5997, 0.1846, 0.891], ["P", "1a", 0.6911, 0.0972, 0.395], ["P", "1a", 0.8975, 0.5938, 0.1853], ["O", "1a", 0.0317, 0.8204, 0.6422], ["O", "1a", 0.054, 0.3902, 0.1965], ["O", "1a", 0.0969, 0.2406, 0.8847], ["O", "1a", 0.1377, 0.326, 0.5315], ["O", "1a", 0.1661, 0.9543, 0.7483], ["O", "1a", 0.2014, 0.0494, 0.3962], ["O", "1a", 0.2441, 0.8851, 0.0961], ["O", "1a", 0.2579, 0.4749, 0.6309], ["O", "1a", 0.3286, 0.5292, 0.1368], ["O", "1a", 0.3939, 0.7315, 0.5682], ["O", "1a", 0.3962, 0.1916, 0.048], ["O", "1a", 0.4782, 0.6307, 0.2551], ["O", "1a", 0.5379, 0.1341, 0.3234], ["O", "1a", 0.5557, 0.7049, 0.8988], ["O", "1a", 0.572, 0.3861, 0.7315], ["O", "1a", 0.6346, 0.2537, 0.4751], ["O", "1a", 0.6479, 0.0238, 0.8214], ["O", "1a", 0.7114, 0.8952, 0.5515], ["O", "1a", 0.7369, 0.5667, 0.3862], ["O", "1a", 0.7481, 0.1604, 0.9576], ["O", "1a", 0.8283, 0.6384, 0.0257], ["O", "1a", 0.8911, 0.0968, 0.2407], ["O", "1a", 0.8981, 0.5522, 0.7058], ["O", "1a", 0.9645, 0.7441, 0.1577]], "relaxed_in": "r²SCAN+U (U = 2.3 eV on Co and 1 eV on V)", "starting_structure": "a calculated one from the Materials Project"}, "values": {"filled_shells": {"Co 3d": {"electrons_per_atom": 7.1, "centre_eV": -2.82, "lower_mark_eV": -6.1, "upper_mark_eV": -0.7}, "V 3d": {"electrons_per_atom": 3.0, "centre_eV": -3.03, "lower_mark_eV": -7.9, "upper_mark_eV": -0.3}, "P 3p": {"electrons_per_atom": 1.0, "centre_eV": -6.98, "lower_mark_eV": -8.3, "upper_mark_eV": -3.9}, "O 2p": {"electrons_per_atom": 5.0, "centre_eV": -4.8, "lower_mark_eV": -8.4, "upper_mark_eV": -2.2}}, "shares_within_0.3_eV_of_the_valence_band_top_percent": {"V 3d": 80, "O 2p": 16, "Co 3d": 1, "P 3p": 1, "the rest": 2}, "shares_within_0.3_eV_of_the_conduction_band_bottom_percent": {"V 3d": 78, "O 2p": 18, "P 3p": 1, "the rest": 2}, "shares_of_the_highest_filled_state_percent": {"V 3d": 87, "O 2p": 12, "the rest": 1}, "shares_of_the_lowest_empty_state_percent": {"V 3d": 76, "O 2p": 20, "P 3p": 1, "the rest": 2}}, "ground_state": {"method": "r²SCAN+U", "program": "our DFT code", "energy_above_hull_meV_per_atom": 63, "magnetic_order": "ferrimagnetic"}, "notes_on_the_results": {"notes": ["The remaining notes are on the crystal's structure and ground state.", "The crystal's structure is within 0.1 Å of space group R3.", "The crystal's relaxation began in space group R3 with 36 atoms in the primitive cell, and didn't keep that symmetry.", "The electrons with a U may settle in several states, and this is the lowest that a search found in this cell."]}, "run_times": {"this_property": ["Our DFT code, r²SCAN+U single point with density of states (36 atoms, 5×5×5 k-mesh, 8×8×8 k-mesh for the density of states, spin-polarised): 14 min on 16 vCPUs (AMD EPYC)."]}}